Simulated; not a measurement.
{"series": "A film of tetragonal (P4mm) PbTiO₃ (001), 17 cation planes thick, at the polar bulk's lattice, between TiN(001) electrodes", "what_changes": "the film's endings", "about": "These values are gathered from the members' own records, and the series may have further members that aren't given here. A pair of members is compared in the methods that have both. The methods disagree on it if two put it in opposite orders, each by more than any stated margin, and it's otherwise too close to tell if one is within that margin. Signs are counted likewise. A percentage is null where the mean size is within the margin. Agreement between methods doesn't show that they're right.", "quantities": [{"quantity": "the electron barrier at the top electrode, with the polarisation pointing towards it, with HSE06's band edges, in eV", "methods_and_checks": ["Each is a shorted, periodic stack at 0 K, relaxed in r²SCAN+rVV10 in VASP from one domain, with interfaces that the learned potential PET-MAD proposed. The other methods are single points on that structure. The electrodes are strained onto the film, by amounts and in cells that can differ between members. An alloy is one ordered arrangement. A stack with an electrode of pure Fe, Co or Ni has collinear spin, and any other has no spin, even if it's magnetic. A barrier is the distance from the Fermi level to the film's band edge, extrapolated to its outermost cations along the straight line of the electrostatic potential at its middle's atoms, whose slope is the field. In a polar (001) fluorite that line is fitted with a tail from each face, which falls to 31% a plane, so its field is the one that the middle would have without the faces' distortions. The values with HSE06's edges are r²SCAN+rVV10's, moved by HSE06's shift of the edge in the film's bulk, so for one bulk their changes are r²SCAN+rVV10's own. These ideal interfaces miss our marks against measured ones, which are rough, oxidised and full of defects. Our 52 barriers with HSE06's edges are a mean of 0.6 eV (28%) off, counting three that we couldn't calculate as wholly wrong, and their changes between electrodes 0.47 eV (94%), with 71% of signs right. In GaN the Fermi level always came out too near the valence band, by up to 1.2 eV. In our own tests, HSE06 in the whole stack differed from its edges alone by a mean of 0.15 eV, and by up to 0.7 (25%). An electrode twice as thick moved two stacks' barriers by up to 0.07 eV (3%), and Quantum ESPRESSO matched VASP's PBEsol barriers to a mean of 0.01 eV (under 1%). Faces of nearly the same energy can have very different barriers, and the search can miss a lower one. Between HfO₂, Hf₀.₅Zr₀.₅O₂ and ZrO₂ on one electrode, beyond the usual shift between those films, 30% of the barriers differed by over 0.25 eV (14% of their mean), and the worst by 2.5 eV, which can reverse the change on switching. So such a difference may come from the face that was found, and not from the film or electrode."]}, {"quantity": "the electron barrier at the top electrode, with the polarisation pointing towards it, in eV", "methods_and_checks": ["Each is a shorted, periodic stack at 0 K, relaxed in r²SCAN+rVV10 in VASP from one domain, with interfaces that the learned potential PET-MAD proposed. The other methods are single points on that structure. The electrodes are strained onto the film, by amounts and in cells that can differ between members. An alloy is one ordered arrangement. A stack with an electrode of pure Fe, Co or Ni has collinear spin, and any other has no spin, even if it's magnetic. A barrier is the distance from the Fermi level to the film's band edge, extrapolated to its outermost cations along the straight line of the electrostatic potential at its middle's atoms, whose slope is the field. In a polar (001) fluorite that line is fitted with a tail from each face, which falls to 31% a plane, so its field is the one that the middle would have without the faces' distortions. These ideal interfaces miss our marks against measured ones, which are rough, oxidised and full of defects. Our 52 barriers with HSE06's edges are a mean of 0.6 eV (28%) off, counting three that we couldn't calculate as wholly wrong, and their changes between electrodes 0.47 eV (94%), with 71% of signs right. In GaN the Fermi level always came out too near the valence band, by up to 1.2 eV. In our own tests, HSE06 in the whole stack differed from its edges alone by a mean of 0.15 eV, and by up to 0.7 (25%). An electrode twice as thick moved two stacks' barriers by up to 0.07 eV (3%), and Quantum ESPRESSO matched VASP's PBEsol barriers to a mean of 0.01 eV (under 1%). Faces of nearly the same energy can have very different barriers, and the search can miss a lower one. Between HfO₂, Hf₀.₅Zr₀.₅O₂ and ZrO₂ on one electrode, beyond the usual shift between those films, 30% of the barriers differed by over 0.25 eV (14% of their mean), and the worst by 2.5 eV, which can reverse the change on switching. So such a difference may come from the face that was found, and not from the film or electrode."]}, {"quantity": "the electron barrier at the top electrode, with the polarisation pointing away from it, with HSE06's band edges, in eV", "methods_and_checks": ["Each is a shorted, periodic stack at 0 K, relaxed in r²SCAN+rVV10 in VASP from one domain, with interfaces that the learned potential PET-MAD proposed. The other methods are single points on that structure. The electrodes are strained onto the film, by amounts and in cells that can differ between members. An alloy is one ordered arrangement. A stack with an electrode of pure Fe, Co or Ni has collinear spin, and any other has no spin, even if it's magnetic. A barrier is the distance from the Fermi level to the film's band edge, extrapolated to its outermost cations along the straight line of the electrostatic potential at its middle's atoms, whose slope is the field. In a polar (001) fluorite that line is fitted with a tail from each face, which falls to 31% a plane, so its field is the one that the middle would have without the faces' distortions. The values with HSE06's edges are r²SCAN+rVV10's, moved by HSE06's shift of the edge in the film's bulk, so for one bulk their changes are r²SCAN+rVV10's own. These ideal interfaces miss our marks against measured ones, which are rough, oxidised and full of defects. Our 52 barriers with HSE06's edges are a mean of 0.6 eV (28%) off, counting three that we couldn't calculate as wholly wrong, and their changes between electrodes 0.47 eV (94%), with 71% of signs right. In GaN the Fermi level always came out too near the valence band, by up to 1.2 eV. In our own tests, HSE06 in the whole stack differed from its edges alone by a mean of 0.15 eV, and by up to 0.7 (25%). An electrode twice as thick moved two stacks' barriers by up to 0.07 eV (3%), and Quantum ESPRESSO matched VASP's PBEsol barriers to a mean of 0.01 eV (under 1%). Faces of nearly the same energy can have very different barriers, and the search can miss a lower one. Between HfO₂, Hf₀.₅Zr₀.₅O₂ and ZrO₂ on one electrode, beyond the usual shift between those films, 30% of the barriers differed by over 0.25 eV (14% of their mean), and the worst by 2.5 eV, which can reverse the change on switching. So such a difference may come from the face that was found, and not from the film or electrode."]}, {"quantity": "the electron barrier at the top electrode, with the polarisation pointing away from it, in eV", "methods_and_checks": ["Each is a shorted, periodic stack at 0 K, relaxed in r²SCAN+rVV10 in VASP from one domain, with interfaces that the learned potential PET-MAD proposed. The other methods are single points on that structure. The electrodes are strained onto the film, by amounts and in cells that can differ between members. An alloy is one ordered arrangement. A stack with an electrode of pure Fe, Co or Ni has collinear spin, and any other has no spin, even if it's magnetic. A barrier is the distance from the Fermi level to the film's band edge, extrapolated to its outermost cations along the straight line of the electrostatic potential at its middle's atoms, whose slope is the field. In a polar (001) fluorite that line is fitted with a tail from each face, which falls to 31% a plane, so its field is the one that the middle would have without the faces' distortions. These ideal interfaces miss our marks against measured ones, which are rough, oxidised and full of defects. Our 52 barriers with HSE06's edges are a mean of 0.6 eV (28%) off, counting three that we couldn't calculate as wholly wrong, and their changes between electrodes 0.47 eV (94%), with 71% of signs right. In GaN the Fermi level always came out too near the valence band, by up to 1.2 eV. In our own tests, HSE06 in the whole stack differed from its edges alone by a mean of 0.15 eV, and by up to 0.7 (25%). An electrode twice as thick moved two stacks' barriers by up to 0.07 eV (3%), and Quantum ESPRESSO matched VASP's PBEsol barriers to a mean of 0.01 eV (under 1%). Faces of nearly the same energy can have very different barriers, and the search can miss a lower one. Between HfO₂, Hf₀.₅Zr₀.₅O₂ and ZrO₂ on one electrode, beyond the usual shift between those films, 30% of the barriers differed by over 0.25 eV (14% of their mean), and the worst by 2.5 eV, which can reverse the change on switching. So such a difference may come from the face that was found, and not from the film or electrode."]}, {"quantity": "the upward polarisation in the film's middle, as a share of the bulk's at the same strain, after relaxing from the upward state", "methods_and_checks": ["Each is a shorted, periodic stack at 0 K, relaxed in r²SCAN+rVV10 in VASP from one domain, with interfaces that the learned potential PET-MAD proposed. The other methods are single points on that structure. The electrodes are strained onto the film, by amounts and in cells that can differ between members. An alloy is one ordered arrangement. A stack with an electrode of pure Fe, Co or Ni has collinear spin, and any other has no spin, even if it's magnetic. The barriers' changes on switching also miss our mark. Eight are a mean of 0.7 eV (130%) from measured ones, which is worse than guessing no change. SrRuO₃'s screening length on BaTiO₃ is 2.1 and 3.4 times two measured ones. An electrode twice as thick moved two stacks' changes by 0.05 eV (14 and 10%). Faces of nearly the same energy can have very different barriers, and the search can miss a lower one. Between HfO₂, Hf₀.₅Zr₀.₅O₂ and ZrO₂ on one electrode, beyond the usual shift between those films, 30% of the barriers differed by over 0.25 eV (14% of their mean), and the worst by 2.5 eV, which can reverse the change on switching. So such a difference may come from the face that was found, and not from the film or electrode."], "members": [{"member": "ending in PbO", "note": "It has doubts on the k-mesh. ", "r²SCAN+rVV10": 1.01}, {"member": "ending in TiO₂", "note": "It has doubts on the k-mesh. ", "r²SCAN+rVV10": 0.87}]}, {"quantity": "the top electrode's electron barrier with the polarisation pointing away from it, less that with it pointing towards it, in eV", "methods_and_checks": ["Each is a shorted, periodic stack at 0 K, relaxed in r²SCAN+rVV10 in VASP from one domain, with interfaces that the learned potential PET-MAD proposed. The other methods are single points on that structure. The electrodes are strained onto the film, by amounts and in cells that can differ between members. An alloy is one ordered arrangement. A stack with an electrode of pure Fe, Co or Ni has collinear spin, and any other has no spin, even if it's magnetic. A barrier is the distance from the Fermi level to the film's band edge, extrapolated to its outermost cations along the straight line of the electrostatic potential at its middle's atoms, whose slope is the field. In a polar (001) fluorite that line is fitted with a tail from each face, which falls to 31% a plane, so its field is the one that the middle would have without the faces' distortions. A cubic electrode on a perovskite starts from one registry in both polarities, and otherwise each polarity has its own lowest interfaces. A change in their bonding can outweigh the imperfect screening, and reverse the sign. The barriers' changes on switching also miss our mark. Eight are a mean of 0.7 eV (130%) from measured ones, which is worse than guessing no change. SrRuO₃'s screening length on BaTiO₃ is 2.1 and 3.4 times two measured ones. An electrode twice as thick moved two stacks' changes by 0.05 eV (14 and 10%). Faces of nearly the same energy can have very different barriers, and the search can miss a lower one. Between HfO₂, Hf₀.₅Zr₀.₅O₂ and ZrO₂ on one electrode, beyond the usual shift between those films, 30% of the barriers differed by over 0.25 eV (14% of their mean), and the worst by 2.5 eV, which can reverse the change on switching. So such a difference may come from the face that was found, and not from the film or electrode."]}, {"quantity": "the top electrode's effective screening length, in Å", "methods_and_checks": ["Each is a shorted, periodic stack at 0 K, relaxed in r²SCAN+rVV10 in VASP from one domain, with interfaces that the learned potential PET-MAD proposed. The other methods are single points on that structure. The electrodes are strained onto the film, by amounts and in cells that can differ between members. An alloy is one ordered arrangement. A stack with an electrode of pure Fe, Co or Ni has collinear spin, and any other has no spin, even if it's magnetic. A barrier is the distance from the Fermi level to the film's band edge, extrapolated to its outermost cations along the straight line of the electrostatic potential at its middle's atoms, whose slope is the field. In a polar (001) fluorite that line is fitted with a tail from each face, which falls to 31% a plane, so its field is the one that the middle would have without the faces' distortions. The effective screening length is ε₀ times the barrier's change on switching, over the displacement field's. A cubic electrode on a perovskite starts from one registry in both polarities, and otherwise each polarity has its own lowest interfaces. A change in their bonding can outweigh the imperfect screening, and reverse the sign. The barriers' changes on switching also miss our mark. Eight are a mean of 0.7 eV (130%) from measured ones, which is worse than guessing no change. SrRuO₃'s screening length on BaTiO₃ is 2.1 and 3.4 times two measured ones. An electrode twice as thick moved two stacks' changes by 0.05 eV (14 and 10%). Faces of nearly the same energy can have very different barriers, and the search can miss a lower one. Between HfO₂, Hf₀.₅Zr₀.₅O₂ and ZrO₂ on one electrode, beyond the usual shift between those films, 30% of the barriers differed by over 0.25 eV (14% of their mean), and the worst by 2.5 eV, which can reverse the change on switching. So such a difference may come from the face that was found, and not from the film or electrode."]}, {"quantity": "the field along the polarisation, in MV/cm", "methods_and_checks": ["Each is a shorted, periodic stack at 0 K, relaxed in r²SCAN+rVV10 in VASP from one domain, with interfaces that the learned potential PET-MAD proposed. The other methods are single points on that structure. The electrodes are strained onto the film, by amounts and in cells that can differ between members. An alloy is one ordered arrangement. A stack with an electrode of pure Fe, Co or Ni has collinear spin, and any other has no spin, even if it's magnetic. A barrier is the distance from the Fermi level to the film's band edge, extrapolated to its outermost cations along the straight line of the electrostatic potential at its middle's atoms, whose slope is the field. In a polar (001) fluorite that line is fitted with a tail from each face, which falls to 31% a plane, so its field is the one that the middle would have without the faces' distortions. A cubic electrode on a perovskite starts from one registry in both polarities, and otherwise each polarity has its own lowest interfaces. A change in their bonding can outweigh the imperfect screening, and reverse the sign. The barriers' changes on switching also miss our mark. Eight are a mean of 0.7 eV (130%) from measured ones, which is worse than guessing no change. SrRuO₃'s screening length on BaTiO₃ is 2.1 and 3.4 times two measured ones. An electrode twice as thick moved two stacks' changes by 0.05 eV (14 and 10%). Faces of nearly the same energy can have very different barriers, and the search can miss a lower one. Between HfO₂, Hf₀.₅Zr₀.₅O₂ and ZrO₂ on one electrode, beyond the usual shift between those films, 30% of the barriers differed by over 0.25 eV (14% of their mean), and the worst by 2.5 eV, which can reverse the change on switching. So such a difference may come from the face that was found, and not from the film or electrode."]}]}